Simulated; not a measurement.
{"formula": "La4CN", "space_group": "P2/m", "property": "magnetic ground state among collinear orders", "method": {"name": "r²SCAN+rVV10", "program": "dft", "known_error": "On metals with no moment on V to Ni or in an f shell in our tests, it told rightly whether a magnet has a net moment or is an antiferromagnet in 4 of 7, gave moments to 7 of 18 that have no magnetic order, and made weak magnets' moments several times too large. Its competing phases and elements may have used any of our builds. Put on one zero, their energies agreed within 0.13 meV per atom in nine of ten, but about one magnetic run in fifty ended in another state."}, "notes": ["The moments are spins alone, and a site's is that within a sphere whose radius is about 0.4 of its atom's shortest bond.", "A label such as La1 counts that element's sites, in the structure's order.", "r²SCAN+rVV10 can give a metal moments that are too large, or that the real one lacks, and can choose the wrong order."], "caution": "Some of these results are doubtful; see the notes after them.", "structure": {"cell": {"a": 6.402, "b": 3.704, "c": 7.396, "beta": 115.07}, "sites": [["La", "2m", 0.2347, 0, 0.7875], ["La", "2n", 0.2746, 0.5, 0.2145], ["C", "1a", 0, 0, 0], ["N", "1e", 0.5, 0.5, 0]], "relaxed_in": "r²SCAN+rVV10", "starting_structure": "a calculated one from the Alexandria database"}, "values": {"magnetic_order": "ferromagnetic", "kind_of_order_is_decided_in_this_method": false, "net_moment_μB_per_formula_unit": 0.43, "magnetisation_T": 0.032, "site_moments_μB": {"La1": 0.06, "C": -0.03}, "spin_polarisation_at_fermi_level_percent": -15, "list_of_orders": [{"order": "parallel spins", "energy_meV_per_magnetic_atom": 0}, {"order": "no moments", "energy_meV_per_magnetic_atom": 32}]}, "ground_state": {"method": "r²SCAN+rVV10", "program": "dft", "energy_above_hull_meV_per_atom": 3}, "notes_on_the_results": {"notes": ["A rougher run with slight opposed spins ended close enough in energy to parallel spins that those may not be the lowest, so the kind of order isn't decided.", "By their coarse meshes of k-points, the list's energies can be several meV off.", "The polarisation is averaged over about 0.1 eV, and is negative since it favours the minority spin.", "The crystal's strongest bonds, judged by their lengths, formed layers before its relaxation, and now form a three-dimensional network.", "The pairs that N bridges at over 140° are La–N–La at 5.11 Å (180°).", "This is the lowest state found from seven collinear starts. The list's distances and energies, per magnetic atom, are from rougher runs with fewer k-points, on the structure relaxed from parallel spins. With the two compared states relaxed and with the full k-points, the best other state lies 24 meV per magnetic atom higher. Most of the moment lies outside the spheres of the atoms that count as magnetic, so these energies aren't couplings between those atoms' spins. One rougher run, whose opposed spins are slight within the atomic spheres, ended 6.0 meV per magnetic atom above parallel spins, and isn't counted among the other states. So parallel spins may lead by less or not at all. The atoms that count as magnetic here are half of the La."]}}